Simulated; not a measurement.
{"formula": "GdFe4B", "space_group": "P6/mmm", "property": "surface energy and work function", "of": {"face": "(0 0 0 1)", "terminations": ["GdFe2, with 3 Fe at 2.02 Å beneath it as cut", "3 Fe, with GdB2 at 1.52 Å beneath it as cut"]}, "method": {"name": "r²SCAN on a slab", "program": "dft", "known_error": "In our r²SCAN tests on four faces of Fe and Ni, work functions were 0.25 to 1.0 eV too low, and Fe's mean surface energy matched measurement; other magnets' are untested."}, "notes": ["The slab was started in the crystal's magnetic order, and no other was tried at the face.", "The surface stress is rough: in our test on one face of a metal, it went from 0.8 to 1.9 N/m with the mesh and the thickness.", "The moments are sizes, for each element's outermost atoms, however deep those lie. Each is within a sphere whose radius is about 0.4 of its atom's shortest bond, so a change in that bond at the face changes the value by that alone.", "The cut breaks 26.7 Fe–Fe (2.50 Å), 26.7 Gd–Fe (3.25 Å) and 4.5 Gd–Gd (3.54 Å) bonds per nm², for the two new faces together.", "The slab's two sides differ, so its energy and stress are their means, and any pair of numbers is in the order of the terminations.", "The slab is bare and stoichiometric. A learned potential (PET-OMat, with Tb for Gd) chose its cut and starting positions, from which r²SCAN relaxed it, with its middle held. A reconstruction may have been missed, and no other thickness was tried.", "The remaining notes are on the crystal's structure and ground state.", "r²SCAN can give a metal moments that are too large, or that the real one lacks, and can choose the wrong order."], "values": {"mean_surface_energy_J_per_m2": 2.33, "work_function_eV": [3.91, 4.62], "mean_tensile_surface_stress_averaged_over_directions_N_per_m": 0.4, "outer_atoms_move_out_from_slab_middle_A": [{"Gd": 0.04, "Fe": -0.13}, {"Fe": -0.06}], "moment_within_spheres_of_topmost_atoms_μB": [{"Gd": 7.37, "Fe": 2.87}, {"Gd": 7.33, "Fe": 2.59}], "their_moment_within_spheres_in_the_crystal_μB": [{"Gd": 7.35, "Fe": 2.82}, {"Gd": 7.31, "Fe": 2.3}]}, "structure": {"cell": {"a": 5.093, "c": 7.072}, "sites": [["Gd", "1a", 0, 0, 0], ["Gd", "1b", 0, 0, 0.5], ["Fe", "2c", "1/3", "2/3", 0], ["Fe", "6i", 0.5, 0, 0.2851], ["B", "2d", "1/3", "2/3", 0.5]], "relaxed_in": "r²SCAN", "starting_structure": "a calculated one from the Materials Project", "slab": {"atoms": 24, "thickness_A": 14.1, "surface_cell": {"a": 5.09, "b": 5.09, "gamma": 120.0}}}, "ground_state": {"method": "r²SCAN", "program": "dft", "energy_above_hull_meV_per_atom": 0, "magnetic_order": "ferrimagnetic"}, "run_times": {"this_property": ["The learned potential PET-OMat, first guess at the structure, which DFT may not use (12 atoms): 7 s on 4 vCPUs (AMD EPYC).", "The learned potential PET-OMat, screening and relaxations of candidate slabs, 3 runs (at most 96 atoms): from 58 s (1 face) to 2.7 min (12 faces) on 16 vCPUs (AMD EPYC), summing to 5.1 min.", "r²SCAN relaxation in a fixed cell, 4 runs (spin-polarised, cell with vacuum): from 88 s (24 atoms, 64 k-points, 6 steps) to 8.5 min (36 atoms, 64 k-points, 5 steps) on 16 vCPUs, summing to 17 min.", "r²SCAN single point, 8 runs (spin-polarised): from 30 s (12 atoms, 1,210 k-points) to 6.8 min (24 atoms, 792 k-points) on 16 vCPUs, summing to 22 min.", "Together these used 12 vCPU-hours.", "These runs were for 4 cuts of its faces together."]}}